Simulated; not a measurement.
{"film": "amorphous In–Ga–Zn oxide (In:Ga:Zn = 3:2:1)", "defect": "an oxygen vacancy", "method": "Plane-wave PAW DFT in VASP 6.6.1, with the potentials In_d, Ga_d_GW, Zn, O and H, at 450 eV, in a periodic amorphous cell of about 72 metal atoms, made self-consistent at the one k-point (¼, ¼, ¼). Each run begins with a rough one in PBEsol, which in a charged cell gives a BRMIX warning, as it starts from neutral atoms. Every run is a single point at a structure that r²SCAN relaxed in our DFT code, in a cell that a learned potential had quenched. A defect's structure is a minimum from a search about one site. It needn't be the lowest there, nor its charge the stable one. The cell has one defect for about 100 O, and a uniform background cancels any charge. Its O are matched to the perfect film's by the least movement, which also names any vacant site, and a distance from the defect is from the nearest of that site and its H. r²SCAN and LAK are meta-GGAs, and HSE06 is a screened hybrid. A shift is a core electron's binding energy, as XPS sees it, less its element's mean in the perfect cell. An initial-state shift has no hole, and is that of the depth of r²SCAN's 1s level, for the metals too. A shift with the hole comes from the cost in total energy of taking an electron from one atom's O 1s, In 3d, Ga 2p or Zn 2p shell and out of the cell, while the valence electrons relax, without spin, and the atoms and the other core electrons are held. That cost less the 1s level's depth is set against its mean over eight O, or two atoms of that metal, drawn at random from the perfect cell, and the difference is added to the initial-state shift. A defect's cell is aligned with the perfect one on the levels of the half of the atoms that lie furthest from the defect. The atoms described are any hydroxyl's O, the nearest metal to any H on metal and, where electrons are trapped, the nearby metal or pair of metals whose spheres gain most s electrons in r²SCAN. Beside an H, those must also match the metals that hold the electrons in our DFT code. If that leaves no O or no metal, the most changed one is added, which is that within 4 Å whose 1s level the defect moves most, up or down. In, Ga and Zn count as bonded to O within 2.65, 2.35 and 2.5 Å, and to H within 2.45, 2.2 and 2.25, and H to O within 1.3.", "film's_making": "The film is modelled by 8 cubic, periodic and stoichiometric cells of 174 atoms, with no surface and no hydrogen of their own. A learned potential cooled each from a melt, at 10 K/ps from 1,900 to 700 K, at no pressure. r²SCAN relaxed the cells to zero pressure, though a cube keeps a shear stress of about 1 GPa, and aged them: it put a vacancy (neutral, and +2) or a proton at each O, or a hydride beside each metal atom, relaxed, undid that and relaxed again, and kept any form that was over 0.04 eV lower with no O–O or metal–metal bond. A wider search can still find lower ones. A sputtered or ALD film isn't made so, and its structure may differ.", "known_errors": "An initial-state shift can have the wrong sign beside a defect: in our first 450 or so defects, r²SCAN's hole added 0.4 to 1.0 eV at a hydroxyl, and took 0.3 to 1.0 eV from a metal with trapped electrons, 0.2 ± 0.1 from a hydride's metal and 0.1 ± 0.2 from an O beside a vacancy. Beside a charged defect that was alone, with no free carriers, the shifts would be roughly 0.2 eV higher for each positive charge and lower for each negative one, which can be 100% of them, and that isn't added. The few drawn atoms leave the zero of the shifts with a hole unsure by about 0.04 eV, or 8% of a shift of 0.5 eV. In five defects' cells, a cutoff of 600 eV or four k-points moved r²SCAN's shifts by at most 0.01 eV, or 2% of their mean size. Between gases, such shifts were within about 5% of those of PySCF with all electrons, though each metal had only two or three gases. No larger cell was tried, and no second code has repeated a film.", "lab_check": "Against hydroxyls' measured O 1s shifts in eight crystalline hydroxides and oxyhydroxides, r²SCAN's were 14% (0.16 eV) off on average, mostly too small, which passes our bar of 25%. LAK's and HSE06's were 12% off. In amorphous InGaZnO₄, ZnGa₂O₄ and ZnAl₂O₄, seven separations of O 1s from a metal's line, less the same in that metal's own oxide, were 92% (0.23 eV) off in r²SCAN, which misses that bar, though the sources themselves scatter by 0.1 to 0.3 eV. The shifts of metal–metal bonds in GaSe and InSe had the right sign and were 33% too small, but are too few for a test. No shift at a vacancy or a hydride was checked.", "series": "XPS shifts: oxygen vacancies in amorphous In–Ga–Zn oxide (In:Ga:Zn = 3:2:1)", "cell": {"name": "cell 1, site 159", "atoms_with_no_defect": "In36 Ga24 Zn12 O102", "side_Å": 13.07, "film's_density_g/cm³": 6.15}, "charge": "0", "metals_about_the_vacant_site_in_the_perfect_film": "In2Ga2", "atoms_within_4_Å_of_the_defect_or_described_below,_by_their_numbers_in_this_cell,_xyz_in_Å": "the vacant site: 0.00 0.00 0.00; In 33: -1.30 1.55 -0.44; In 15: -0.48 -0.80 -1.86; Ga 45: 1.75 1.14 0.40; O 143: 1.61 -0.15 1.69; Ga 41: 0.92 -1.80 1.29; O 86: 0.54 2.49 0.52; O 93: 0.25 -2.64 -0.22; O 92: 2.31 0.60 -1.29; O 91: -0.70 -1.80 2.16; O 74: -2.74 -1.66 -0.56; O 88: -1.26 1.02 -2.98; In 29: -1.74 -2.93 0.68; O 116: -2.10 2.77 1.23; O 152: 0.93 -1.33 -3.39; O 114: -3.44 1.37 -0.89; Zn 62: -1.62 -0.71 3.42; In 13: -3.84 -0.21 0.44; O 99: -1.18 3.46 -1.37; O 111: 3.36 1.83 0.92", "about_this_form": ["In r²SCAN this form's highest filled level lies 0.3 to 0.7 eV under the conduction edge. "], "atoms": [{"line": "O 1s of atom 88", "is": "the most changed O within 4 Å", "neighbours_(and_how_many_O_each_metal_has)": "In at 2.16 Å (5 O), In at 2.17 Å (6 O), In at 2.28 Å (4 O), In at 2.59 Å (5 O)", "from_the_defect_Å": 3.4, "in_the_perfect_film": "In at 2.23 Å (5 O), In at 2.24 Å (6 O), In at 2.28 Å (6 O), In at 2.33 Å (5 O)", "moved_from_there_Å": 0.52, "initial-state_shift_in_r²SCAN_eV": -0.65, "of_which_the_change_from_the_perfect_film_eV": -0.34, "shift_with_the_hole_eV": {"r²SCAN": -1.23, "LAK": -1.25, "HSE06": -1.3}}, {"line": "In 3d of atom 33", "is": "a metal with a share of the trapped electrons", "neighbours": "O at 2.13, 2.20, 2.22, 2.28 and 2.59 Å; nearest metal In at 2.87 Å", "from_the_defect_Å": 2.07, "in_the_perfect_film": "O at 2.13, 2.16, 2.17, 2.19, 2.24 and 2.25 Å; nearest metal Ga at 3.09 Å", "moved_from_there_Å": 0.16, "s_electrons_gained_in_r²SCAN": 0.11, "initial-state_shift_in_r²SCAN_eV": 0.14, "of_which_the_change_from_the_perfect_film_eV": 0.17, "shift_with_the_hole_eV": {"r²SCAN": -0.5, "LAK": -0.5, "HSE06": -0.58}}, {"line": "In 3d of atom 15", "is": "a metal with a share of the trapped electrons", "neighbours": "O at 2.11, 2.14, 2.28 and 2.57 Å; nearest metal In at 2.87 Å", "from_the_defect_Å": 2.08, "in_the_perfect_film": "O at 2.08, 2.12, 2.12, 2.23 and 2.32 Å; nearest metal Ga at 3.01 Å", "moved_from_there_Å": 0.28, "s_electrons_gained_in_r²SCAN": 0.11, "initial-state_shift_in_r²SCAN_eV": 0.2, "of_which_the_change_from_the_perfect_film_eV": 0.23, "shift_with_the_hole_eV": {"r²SCAN": -0.45, "LAK": -0.45, "HSE06": -0.53}}], "other_atoms_within_4_Å": {"columns": "the atom (and its neighbours), its distance from the defect in Å, its initial-state shift in r²SCAN, and the change in that from the perfect film, in eV", "rows": ["Ga 45 (4 O, was 5 O) 2.13 0.02 0.11", "O 143 (Ga2Zn, was InGa2Zn) 2.34 0.28 0.13", "Ga 41 (4 O, was 5 O) 2.41 0.00 0.03", "O 86 (In3Ga) 2.60 0.26 0.18", "O 93 (In3Ga) 2.66 0.21 0.17", "O 92 (Ga3) 2.71 0.79 0.34", "O 91 (InGaZn) 2.90 -0.18 0.07", "O 74 (In2Zn) 3.25 -0.17 -0.21", "In 29 (5 O) 3.48 -0.26 -0.02", "O 116 (In4) 3.69 -0.37 -0.05", "O 152 (In2GaZn) 3.76 -0.45 -0.17", "O 114 (In3Zn) 3.81 -0.36 -0.20", "Zn 62 (4 O) 3.85 0.32 0.07", "In 13 (5 O) 3.87 0.26 -0.03", "O 99 (In4) 3.91 -0.53 -0.07", "O 111 (InGa2) 3.94 -0.02 0.13"]}, "initial-state_shifts_in_r²SCAN_of_the_cell's_101_O": {"mean_change_from_the_perfect_film_of_the_12_within_4_Å_eV": 0.0, "greatest_eV": {"here": 1.14, "at_the_same_sites_in_the_perfect_film": 1.12}, "number_over_+0.8_eV": {"here": 2, "at_the_same_sites_in_the_perfect_film": 1}}, "mean_seconds_for_one_hole_on_16_vCPUs,_with_the_last_two_starting_from_r²SCAN's_orbitals": {"the start in PBEsol": 265, "r²SCAN": 459, "LAK": 530, "HSE06": 3249}, "run_times": ["r²SCAN ground state, with core levels and field gradients, in VASP, 2 runs (173 to 174 atoms): 678 to 734 s each on 16 vCPUs (AMD EPYC, Intel Xeon).", "single points with a core hole in r²SCAN, then LAK, then HSE06, in VASP, 3 runs (173 atoms): 3,377 to 5,858 s each on 16 vCPUs (AMD EPYC, Intel Xeon).", "LAK ground state, with core levels and field gradients, in VASP (173 atoms): 845 s on 16 vCPUs (AMD EPYC).", "HSE06 ground state, with core levels and field gradients, in VASP (173 atoms): 3,229 s on 16 vCPUs (Intel Xeon)."]}